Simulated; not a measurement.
{"formula": "Y4Rh2Pd", "space_group": "R-3m", "property": "optical response and colour of a metal", "method": {"name": "r²SCAN", "program": "dft", "known_error": "In our tests on 21 metals, its reflectance near 633 nm missed the measured one by 4 percentage points in the median, but by 19 to 28 in copper, TiN and AuAl₂, and in an earlier test by 38 in VN."}, "notes": ["The spectrum is that of independent particles, without local fields or spin–orbit coupling. The free electrons' damping isn't calculated, but taken as 0.1 eV. The transitions between bands are smeared by 0.1 eV, and their lifetimes, which would smooth peaks and dips, are left out.", "A reflectance is a flat surface's at normal incidence, and the colour is that of its mirror reflection in daylight. They and ε are means over polarisations. The film is free-standing and has that mean ε, and the sunlight is AM1.5G. The sphere is far smaller than the wavelength, and a value for a range is a mean over photon energy.", "The lowest plasmon is taken as the first energy at which ε₁ rises through zero with an ε₂ under 2, or under 5 if that zero is sharp. The strongest peak of energy loss can lie far higher. Over 8 eV ε₁ often grazes zero, so the plasmon can be many eV wide, and another zero could have counted. Its energy hasn't been tested against measurement."], "structure": {"cell": {"a": 4.832, "c": 23.787}, "sites": [["Y", "6c", 0, 0, 0.1265], ["Y", "6c", 0, 0, 0.3773], ["Rh", "6c", 0, 0, 0.251], ["Pd", "3a", 0, 0, 0]], "relaxed_in": "r²SCAN", "starting_structure": "a calculated one from the Alexandria database"}, "values": {"unscreened_plasma_energy_of_free_electrons_eV": 4.07, "least_unscreened_plasma_energy_over_polarisations_eV": 3.95, "polarisation_of_plasmon_and_onset": "none, as they are those of the mean ε", "lowest_plasmon_eV": 11.32, "interband_onset_eV": null, "reflectance_percent": {"450 nm": 40, "550 nm": 52, "633 nm": 56, "650 nm": 56}, "permittivity_at_633_nm": {"ε1": -4.3, "ε2": 16}, "interband_ε2": {"0.5 eV": 38, "0.75 eV": 33, "1 eV": 28, "1.25 eV": 23, "1.5 eV": 20, "2 eV": 15, "3 eV": 8.9, "5 eV": 9.5}, "plasmonic_quality_−ε1/ε2_at_633_nm": 0.26, "colour_CIELAB": {"L*": 77, "a*": 0, "b*": 13, "C*": 13}, "sunlight_absorbed_by_an_opaque_piece_percent": 45, "daylight_through_a_10_nm_film_percent": 34, "width_of_hyperbolic_range_eV": 0.0, "absorption_of_a_small_sphere_in_water_um2_per_um3": {"400 to 700 nm": 22, "700 to 1350 nm": 6.5}, "mean_interband_ε2_from_800_to_2500_nm": 27}, "ground_state": {"method": "r²SCAN", "program": "dft", "energy_above_hull_meV_per_atom": 31, "magnetic_order": "none"}, "notes_on_the_results": {"notes": ["The free electrons' plasma energy is 4.07 eV (4.1 across c and 4.0 along c). The mean ε₁ first rises through zero at 2.71 eV, but with an ε₂ of 8.9 that is too damped to count as a plasmon. The lowest zero that is sharp, or has little loss, is the plasmon at 11.32 eV.", "Up to 8 eV, the mean ε₂ of the transitions between bands has a local peak of 9.8 at 4.9 eV. It is already over 1 at 0.3 eV, the lowest energy that is looked at, so no onset is given. A clear window, in which it stays under 1 just above the plasmon, is looked for only where the plasmon lies under 5 eV.", "At 633 nm, depending on the polarisation, it reflects 57% across c and 54% along c, a contrast of 3 points.", "Between 0.5 and 5 eV, a small sphere of it in water absorbs with its most prominent peak at 4.28 eV, where its cross-section for each volume is 45 μm² per μm³ and ε is 0.90 + 7.0i for the polarisation that absorbs most. The sphere's plasmon needs ε₁ near −3.5 and a small ε₂."]}, "run_times": {"this_property": ["r²SCAN single point with independent-particle optics (7 atoms, 392 k-points, 130 bands, k·p interpolation between the k-points): 80 s on 4 vCPUs (AMD EPYC)."]}}